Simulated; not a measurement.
{"formula": "Pt3Sb", "space_group": "Cmmm", "property": "orbital make-up of the electronic states", "method": {"name": "r²SCAN, with Löwdin's projections of the states", "program": "our DFT code", "known_error": "In our tests on 61 crystals, our DFT code and VASP agreed within 0.05 eV on a centre and 1 point on a share nine times in ten, but another choice of orbitals often changes a share by 10 to 60% of itself, and typically moves a centre by 0.1 eV, or by 0.3 for an early metal's d and 0.7 for a metal's p."}, "notes": ["Our DFT code projects the states on free atoms' orbitals, made orthogonal by Löwdin's method, and our own script averages over energy, so counts and shares are approximate.", "A shell's centre is the mean energy of the middle 80% of its filled states, over all its element's atoms, and its marks are the means around their 10% and 90% points. Its count includes its share of the bonds, so a formally empty shell has one too.", "Energies are from the Fermi level, and states are counted down to −12 eV, or −17 for Sb 5s and Sb 5p. A shell may have gaps between its marks, so its centre is a mean and needn't be a level. Weight in a distant band can pull a mark far out, and the centre too.", "Densities of states are of both spins, and are converged to about 5%, except beside narrow peaks and in dips. Those at the Fermi level are averaged over about 0.1 eV, so beside a steep edge they take in its tail.", "The rest of the states lies in shells that aren't named, such as most elements' outer s, or in no orbital, as between the atoms. Most metals' empty p shells aren't projected on, so their neighbours' counts and shares take in part of that weight.", "These states are calculated without spin–orbit coupling, which would split Pt 5d and Sb 5p."], "values": {"filled_shells": {"Pt 5d": {"electrons_per_atom": 9.0, "centre_eV": -3.55, "lower_mark_eV": -6.0, "upper_mark_eV": -1.5}, "Sb 5s": {"electrons_per_atom": 1.7, "centre_eV": -10.33, "lower_mark_eV": -12.5, "upper_mark_eV": -1.9}, "Sb 5p": {"electrons_per_atom": 3.0, "centre_eV": -5.8, "lower_mark_eV": -8.0, "upper_mark_eV": -2.1}}, "states_at_the_fermi_level_per_eV_per_atom": 0.6, "mean_states_per_eV_per_atom_in_ranges_from_the_fermi_level": {"−1.5 to 0 eV": 0.5, "−0.3 to 0 eV": 0.59, "0 to 0.3 eV": 0.58, "0 to 1.5 eV": 0.53}, "shares_at_the_fermi_level_percent": {"Pt 5d": 75, "Sb 5p": 16, "Sb 5s": 2, "the rest": 7}, "states_at_the_fermi_level_per_eV_per_atom_of_its_element": {"Pt 5d": 0.6, "Sb 5s": 0.06, "Sb 5p": 0.38}}, "structure": {"cell": {"a": 5.455, "b": 6.98, "c": 3.567}, "sites": [["Pt", "2a", 0, 0, 0], ["Pt", "4f", 0.25, 0.25, 0.5], ["Sb", "2b", 0.5, 0, 0]], "relaxed_in": "r²SCAN", "starting_structure": "a calculated one from the Alexandria database"}, "ground_state": {"method": "r²SCAN", "program": "our DFT code", "energy_above_hull_meV_per_atom": 122, "magnetic_order": "none"}, "notes_on_the_results": {"notes": ["Within 1.5 eV of the Fermi level the density of states, per eV and atom and averaged over about 0.1 eV, is highest (1.11) at the lower end of that range. Within 1.5 eV of the Fermi level it is lowest (0.24) at −0.45 eV.", "The remaining notes are on the crystal's structure and ground state.", "Another structure of this formula, one from the Materials Project in space group I4/mmm, lies 43 meV per atom below the crystal."]}, "run_times": {"this_property": ["Our DFT code, r²SCAN single point with density of states (4 atoms, 640 k-points, 4,050-point k-mesh for the density of states): 29 s on 4 vCPUs (Intel Xeon)."]}}